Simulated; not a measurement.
{"material": "amorphous C₄₇Si₂₈N₂₅ at 2.801 g/cm³", "family": "covalent amorphous films", "design": {"base": "C", "second": "Si", "second_percent": 28, "third": "N", "third_percent": 25, "fourth": null, "fourth_percent": 0, "packing": 92}, "nominal_atomic_percent": {"C": 47.0, "N": 25.0, "Si": 28.0}, "method": "One cell of this glass, which learned potentials quenched from the melt and DFT then relaxed. One cell's values scatter about the glass's. Springs hindered gas molecules from forming while it was hot, and where there is Si they also hinder any O from bonding to C or H. The density is an input. So fast a quench leaves far more dangling bonds than a real film has, and the composition may really crystallise or unmix. VASP then calculated the cells in r²SCAN+rVV10 at one k-point, without spin. A cell counts as relaxed if no force is over 0.15 eV/Å. A learned potential proposes how the ions follow a strain or a field, and directions in which it slides are pinned. That can leave one cell's modulus a fifth too high. The moduli are Voigt's averages, an upper bound. Neighbours are counted within 0.4 Å of the sum of their covalent radii but not across four-membered rings, and their means are over the atoms other than hydrogen. The mean bond length averages each kind of bond's median, and leaves out bonds to hydrogen. The formation energy is from the elements' crystals and molecules, whose runs had their own cutoff and k-meshes, with no correction. The electrons' responses are plain r²SCAN's. The spectrum is of independent electrons on a finer mesh, with the empty bands raised by HSE06's shift. The index is at 633 nm, from ε∞ in a finite field, with that spectrum's dispersion. A defect's absorption can pull a cell's index below √ε∞.", "check_against_measurements": {"summary": "Against measurements on deposited films, at their measured densities, this method's mean error, and its root-mean-square error in a change, were: Young's modulus 15% high and 31% (9 cases, and 4 with no value); index 31% high and 76% (10 cases, and 7 with no value); dielectric constant κ 4% low and 23% (13 cases, and 1 with no value). Over amorphous materials of all sorts, they were 1% high and 2% for 50 bond lengths, and 1% high and 13% for 53 coordination numbers. The index did no better than predicting no change. No formation energy or thermal conductivity was compared.", "properties": {"Young's modulus": {"bar": "missed, with an error in a change of 31%, against a bar of 22% and 143% for predicting no change", "least_change_taken_as_resolved": "37%"}, "dielectric constant κ": {"bar": "missed, with an error in a change of 23%, against a bar of 15% and 40% for predicting no change", "least_change_taken_as_resolved": "27%"}, "mean bond length": {"bar": "missed, with an error in a change of 2.7% among films, against a bar of 2% and 22% for predicting no change", "least_change_taken_as_resolved": "4%"}, "mean coordination number": {"bar": "missed, with an error in a change of 13% (15% among films), against a bar of 10% and 69% for predicting no change", "least_change_taken_as_resolved": "17%"}}, "failed": {"refractive index": "an error in a change of 76%, against a bar of 3.5% and 18% for predicting no change"}}, "caution": "Some of these results are doubtful; see the notes after them.", "atoms_in_the_cell": {"C": 48, "N": 26, "Si": 29}, "density_g_per_cm3": 2.801, "youngs_modulus_gpa": 289.85, "mean_coordination": 3.476, "mean_bond_length_angstrom": 1.699, "formation_energy_ev_per_atom": -0.123, "pressure_gpa": -1.411, "bulk_modulus_gpa": 186.811, "shear_modulus_gpa": 116.743, "electronic_dielectric_constant": 6.318, "hse06_gap_between_levels_at_gamma_ev": 1.365, "failures": [], "structure_from_the_learned_potential": {"cubic_cell_side_angstrom": 10.133, "positions_angstrom": {"C": [[9.966, 0.453, 8.667], [0.647, 2.495, 7.083], [9.817, 8.795, 5.645], [6.854, 0.087, 4.906], [4.27, 7.103, 7.36], [4.139, 0.24, 4.573], [0.196, 9.013, 8.057], [1.396, 8.951, 9.029], [9.64, 1.787, 7.754], [0.454, 1.163, 1.662], [8.925, 0.033, 9.703], [2.476, 0.096, 1.619], [9.122, 0.905, 4.178], [3.275, 2.145, 2.407], [2.424, 1.033, 2.92], [8.97, 8.308, 8.333], [1.51, 1.06, 5.177], [2.795, 0.845, 4.444], [4.701, 9.397, 5.447], [1.365, 0.607, 0.773], [7.232, 0.583, 2.628], [1.272, 0.349, 9.4], [9.182, 1.474, 1.688], [2.25, 6.395, 0.969], [3.196, 9.103, 1.296], [1.989, 4.978, 0.61], [7.949, 9.161, 7.281], [6.83, 8.311, 6.557], [4.19, 7.533, 2.891], [8.552, 0.996, 2.93], [0.616, 8.653, 6.676], [6.322, 0.512, 3.701], [6.079, 9.351, 5.687], [1.623, 7.373, 4.068], [1.793, 1.698, 6.505], [7.084, 0.197, 1.316], [8.724, 8.821, 9.73], [0.393, 1.119, 4.193], [8.746, 9.525, 6.08], [2.334, 7.736, 5.198], [4.424, 8.551, 1.982], [1.912, 8.306, 6.435], [8.254, 0.899, 0.555], [8.225, 0.484, 5.288], [2.53, 2.223, 5.187], [4.965, 0.813, 3.599], [4.587, 1.857, 2.662], [1.0, 1.238, 2.959]], "N": [[5.83, 8.706, 9.34], [0.914, 4.602, 5.128], [4.61, 3.956, 0.949], [7.148, 3.191, 1.566], [8.435, 3.635, 4.16], [3.753, 4.877, 5.644], [6.979, 7.474, 1.542], [9.059, 6.383, 4.773], [2.081, 4.871, 7.766], [7.057, 6.085, 8.29], [9.424, 4.915, 7.648], [7.179, 0.295, 7.778], [5.749, 4.038, 3.759], [3.898, 0.044, 8.132], [7.031, 3.127, 6.539], [7.57, 3.507, 9.069], [9.163, 7.979, 2.619], [4.936, 7.013, 4.01], [2.971, 4.852, 3.19], [0.187, 3.552, 9.858], [2.949, 2.64, 9.175], [9.31, 6.224, 0.109], [5.602, 1.745, 9.536], [9.756, 4.591, 2.39], [4.92, 4.287, 8.226], [6.491, 5.51, 5.567]], "Si": [[7.119, 2.308, 0.059], [5.585, 0.204, 8.651], [0.707, 4.355, 6.822], [1.815, 3.955, 9.24], [0.164, 4.939, 0.798], [8.609, 3.251, 2.446], [9.654, 4.866, 4.145], [6.012, 8.792, 0.936], [10.022, 7.745, 4.118], [2.625, 6.574, 2.749], [5.603, 3.31, 2.218], [8.657, 7.598, 0.963], [5.009, 5.344, 4.55], [8.774, 6.334, 8.533], [2.245, 7.974, 0.205], [4.102, 7.697, 5.52], [4.542, 3.153, 9.511], [5.969, 7.454, 8.039], [2.516, 4.079, 4.702], [7.913, 1.62, 6.861], [6.995, 3.915, 4.993], [3.725, 5.251, 7.333], [6.616, 4.373, 7.883], [7.501, 7.784, 3.131], [3.073, 8.587, 7.869], [9.196, 3.422, 8.622], [2.583, 1.214, 8.26], [3.046, 3.919, 1.724], [7.453, 6.896, 5.281]]}}, "structure_relaxed_by_dft": {"cubic_cell_side_angstrom": 10.133, "positions_angstrom": {"C": [[9.998, 0.443, 8.678], [0.7, 2.56, 7.202], [9.801, 8.806, 5.629], [6.849, 0.085, 4.898], [4.255, 7.122, 7.366], [4.133, 0.277, 4.589], [0.202, 9.032, 8.059], [1.46, 8.933, 8.994], [9.635, 1.761, 7.762], [0.439, 1.151, 1.666], [8.967, 0.027, 9.728], [2.459, 0.074, 1.651], [9.1, 0.917, 4.179], [3.278, 2.123, 2.366], [2.416, 1.051, 2.943], [8.984, 8.312, 8.331], [1.497, 1.128, 5.204], [2.79, 0.885, 4.456], [4.685, 9.409, 5.434], [1.358, 0.583, 0.788], [7.227, 0.58, 2.623], [1.294, 0.342, 9.406], [9.173, 1.487, 1.692], [2.352, 6.354, 0.919], [3.18, 9.075, 1.328], [1.963, 4.956, 0.582], [7.94, 9.167, 7.286], [6.821, 8.328, 6.558], [4.188, 7.508, 2.902], [8.547, 0.982, 2.938], [0.604, 8.68, 6.67], [6.31, 0.518, 3.695], [6.066, 9.361, 5.679], [1.604, 7.342, 4.041], [1.815, 1.721, 6.551], [7.079, 0.194, 1.312], [8.723, 8.822, 9.731], [0.382, 1.18, 4.204], [8.741, 9.533, 6.075], [2.309, 7.717, 5.167], [4.415, 8.528, 2.002], [1.894, 8.324, 6.397], [8.262, 0.896, 0.565], [8.208, 0.48, 5.271], [2.536, 2.251, 5.202], [4.964, 0.827, 3.595], [4.587, 1.841, 2.616], [0.982, 1.261, 2.971]], "N": [[5.821, 8.706, 9.345], [0.926, 4.622, 5.128], [4.612, 3.969, 0.942], [7.159, 3.203, 1.557], [8.446, 3.63, 4.156], [3.756, 4.894, 5.646], [6.954, 7.448, 1.523], [9.045, 6.371, 4.795], [2.096, 4.901, 7.772], [7.057, 6.096, 8.275], [9.434, 4.932, 7.658], [7.179, 0.288, 7.779], [5.755, 4.009, 3.764], [3.922, 0.049, 8.116], [7.052, 3.111, 6.544], [7.585, 3.531, 9.055], [9.124, 7.969, 2.626], [4.967, 6.981, 4.015], [2.97, 4.822, 3.181], [0.142, 3.526, 9.909], [2.976, 2.627, 9.175], [9.302, 6.218, 0.11], [5.621, 1.756, 9.535], [9.764, 4.622, 2.403], [4.928, 4.295, 8.208], [6.503, 5.48, 5.57]], "Si": [[7.145, 2.33, 0.035], [5.596, 0.213, 8.65], [0.722, 4.37, 6.831], [1.757, 3.867, 9.178], [0.157, 4.93, 0.798], [8.626, 3.276, 2.434], [9.665, 4.865, 4.154], [5.998, 8.793, 0.944], [9.998, 7.735, 4.114], [2.633, 6.54, 2.729], [5.608, 3.314, 2.204], [8.651, 7.595, 0.967], [5.022, 5.318, 4.558], [8.78, 6.333, 8.53], [2.141, 7.952, 0.277], [4.091, 7.69, 5.497], [4.552, 3.168, 9.503], [5.96, 7.462, 8.048], [2.524, 4.094, 4.715], [7.955, 1.613, 6.874], [7.007, 3.887, 4.997], [3.725, 5.274, 7.34], [6.626, 4.378, 7.869], [7.458, 7.738, 3.124], [3.068, 8.628, 7.812], [9.222, 3.406, 8.611], [2.594, 1.215, 8.25], [3.031, 3.896, 1.693], [7.445, 6.886, 5.309]]}}, "notes_on_the_results": {"known_limit": "A later test found that the cells of amorphous C₄₇Si₂₈N₂₅ at 2.801 g/cm³ (a packing of 92) have partly unmixed. On average, C is 66% of the atoms in a cell's richer half and 25% in the other, where a random mix would give about 55% and 39%. The means over the cells may therefore depend on their size, and needn't be a uniform film's. "}, "run_times": ["melt and quenches on learned NEPs in LAMMPS, and an anneal on PET-MAD-S 1.6, 6 runs (96 to 103 atoms): 5,993 to 13,216 s each on 4 vCPUs (AMD EPYC).", "r²SCAN+rVV10 relaxation in VASP, 6 runs (96 to 103 atoms): 404 to 2,010 s each on 16 vCPUs (AMD EPYC).", "r²SCAN response to a field in VASP, 3 runs (96 to 103 atoms): 1,073 to 1,682 s each on 16 vCPUs (AMD EPYC, Intel Xeon).", "r²SCAN+rVV10 force constants in VASP, 3 runs (96 to 103 atoms): 398 to 561 s each on 16 vCPUs (AMD EPYC, Intel Xeon).", "r²SCAN+rVV10 elastic constants in VASP, 6 runs (96 to 103 atoms): 593 to 1,331 s each on 16 vCPUs (AMD EPYC, Intel Xeon).", "HSE06 levels in VASP, 4 runs (96 to 103 atoms): 76 to 131 s each on 16 vCPUs (AMD EPYC).", "r²SCAN optical spectrum in VASP, 4 runs (96 to 103 atoms): 266 to 668 s each on 16 vCPUs (AMD EPYC, Intel Xeon).", "r²SCAN response to a field in VASP, with no result: 65 s on 16 vCPUs (AMD EPYC)."]}